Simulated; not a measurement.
{"series": "Fluorite oxides with 2 Er on cation sites and 1 anion vacancy, in a cell of 32 formula units, as a (001) film at -2% strain", "what_changes": "the host", "about": "These values are gathered from the members' own records, and the series may have further members that aren't given here. A pair of members is compared in the methods that have both. The methods disagree on it if two put it in opposite orders, each by more than any stated margin, and it's otherwise too close to tell if one is within that margin. Signs are counted likewise. A percentage is null where the mean size is within the margin. Agreement between methods doesn't show that they're right.", "quantities": [{"quantity": "the monoclinic (P2₁/c) phase's energy over that of the polar phase in the film's named orientation, in meV per formula unit", "methods_and_checks": ["DFT, from structures that the learned potential PET-MAD proposed. Each semilocal functional has its own relaxations, and any other method is a single point on those of r²SCAN+rVV10. A film is a bulk cell, strained from its own composition's stress-free polar phase. This phase takes its lowest orientation on that plane in r²SCAN+rVV10, while the polar one that it's set against isn't turned. The other methods mostly keep that orientation, which needn't be their lowest. The nearest checks against measurements follow, for r²SCAN+rVV10. The tetragonal phase's energy over the monoclinic's at 0 K, against the heats of that change in hot HfO2 and ZrO2: 28% too high on 2 values (mark 30%); the change is 98% off. This missed our marks. Whether the dopants with which one lab found a high remanent polarisation (Y, La, Sr, Ba, Nd, Sm and Er) favour polar over monoclinic HfO2, at 6.25%, more than those with a low one (Al, Ga, In, Mg, Co and Ni): 42 of 42 pairs go the right way. This met our marks. The order within either group wasn't tested. Which way HfO2's phases move with more Y, Sr, Ba, Mg or Ce, against experiment: 5 of 6 go the right way. This met our marks. The wrong one is Mg's."], "members": [{"member": "Hf0.5Zr0.5O2", "r²SCAN+rVV10": -14.5, "r²SCAN": -30.9, "PBEsol": -30.5, "LDA": -16.8, "HSE06": -38.0}, {"member": "HfO2", "r²SCAN+rVV10": -19.2, "r²SCAN": -36.1, "PBEsol": -34.9, "LDA": -22.7, "HSE06": -40.5}, {"member": "ZrO2", "r²SCAN+rVV10": -12.2, "r²SCAN": -28.0, "PBEsol": -28.1, "LDA": -13.2, "HSE06": -36.4}], "agreement": {"margin": 2.0, "all methods": {"on_each_member's_sign": {"agree": 3, "disagree": 0}, "on_each_pair's_order": {"agree": 2, "disagree": 0, "too_close_to_tell": 1}}, "r²SCAN against r²SCAN+rVV10": {"on_each_member's_sign": {"agree": 3, "disagree": 0}, "on_each_pair's_order": {"agree": 3, "disagree": 0}, "mean_difference": -16.4, "mean_absolute_difference_as_percent_of_the_mean_size": 107.0, "mean_absolute_difference_in_changes_between_members_as_percent_of_their_mean_size": 15.7}, "PBEsol against r²SCAN+rVV10": {"on_each_member's_sign": {"agree": 3, "disagree": 0}, "on_each_pair's_order": {"agree": 3, "disagree": 0}, "mean_difference": -15.9, "mean_absolute_difference_as_percent_of_the_mean_size": 103.7, "mean_absolute_difference_in_changes_between_members_as_percent_of_their_mean_size": 4.3}, "LDA against r²SCAN+rVV10": {"on_each_member's_sign": {"agree": 3, "disagree": 0}, "on_each_pair's_order": {"agree": 3, "disagree": 0}, "mean_difference": -2.27, "mean_absolute_difference_as_percent_of_the_mean_size": 14.8, "mean_absolute_difference_in_changes_between_members_as_percent_of_their_mean_size": 35.7}, "HSE06 against r²SCAN+rVV10": {"on_each_member's_sign": {"agree": 3, "disagree": 0}, "on_each_pair's_order": {"agree": 2, "disagree": 0, "too_close_to_tell": 1}, "mean_difference": -23.0, "mean_absolute_difference_as_percent_of_the_mean_size": 150.3, "mean_absolute_difference_in_changes_between_members_as_percent_of_their_mean_size": 41.4}}}, {"quantity": "the tetragonal (P4₂/nmc) phase's energy over that of the polar phase in the film's named orientation, in meV per formula unit", "methods_and_checks": ["DFT, from structures that the learned potential PET-MAD proposed. Each semilocal functional has its own relaxations, and any other method is a single point on those of r²SCAN+rVV10. A film is a bulk cell, strained from its own composition's stress-free polar phase. This phase takes its lowest orientation on that plane in r²SCAN+rVV10, while the polar one that it's set against isn't turned. The other methods mostly keep that orientation, which needn't be their lowest. The nearest checks against measurements follow, for r²SCAN+rVV10. The tetragonal phase's energy over the monoclinic's at 0 K, against the heats of that change in hot HfO2 and ZrO2: 28% too high on 2 values (mark 30%); the change is 98% off. This missed our marks. Whether the dopants with which one lab found a high remanent polarisation (Y, La, Sr, Ba, Nd, Sm and Er) favour polar over monoclinic HfO2, at 6.25%, more than those with a low one (Al, Ga, In, Mg, Co and Ni): 42 of 42 pairs go the right way. This met our marks. The order within either group wasn't tested. Which way HfO2's phases move with more Y, Sr, Ba, Mg or Ce, against experiment: 5 of 6 go the right way. This met our marks. The wrong one is Mg's."], "members": [{"member": "Hf0.5Zr0.5O2", "r²SCAN+rVV10": 10.1, "r²SCAN": 17.1, "PBEsol": 8.5, "LDA": -10.1, "HSE06": 10.9}, {"member": "HfO2", "r²SCAN+rVV10": 34.7, "r²SCAN": 40.5, "PBEsol": 30.7, "LDA": 17.1, "HSE06": 28.3}, {"member": "ZrO2", "r²SCAN+rVV10": -13.9, "r²SCAN": -6.0, "PBEsol": -14.0, "LDA": -37.1, "HSE06": -7.1}], "agreement": {"margin": 2.0, "all methods": {"on_each_member's_sign": {"agree": 2, "disagree": 1}, "on_each_pair's_order": {"agree": 3, "disagree": 0}}, "r²SCAN against r²SCAN+rVV10": {"on_each_member's_sign": {"agree": 3, "disagree": 0}, "on_each_pair's_order": {"agree": 3, "disagree": 0}, "mean_difference": 6.9, "mean_absolute_difference_as_percent_of_the_mean_size": 35.3, "mean_absolute_difference_in_changes_between_members_as_percent_of_their_mean_size": 4.3}, "PBEsol against r²SCAN+rVV10": {"on_each_member's_sign": {"agree": 3, "disagree": 0}, "on_each_pair's_order": {"agree": 3, "disagree": 0}, "mean_difference": -1.9, "mean_absolute_difference_as_percent_of_the_mean_size": 9.7, "mean_absolute_difference_in_changes_between_members_as_percent_of_their_mean_size": 8.0}, "LDA against r²SCAN+rVV10": {"on_each_member's_sign": {"agree": 2, "disagree": 1}, "on_each_pair's_order": {"agree": 3, "disagree": 0}, "mean_difference": -20.3, "mean_absolute_difference_as_percent_of_the_mean_size": 103.9, "mean_absolute_difference_in_changes_between_members_as_percent_of_their_mean_size": 11.5}, "HSE06 against r²SCAN+rVV10": {"on_each_member's_sign": {"agree": 3, "disagree": 0}, "on_each_pair's_order": {"agree": 3, "disagree": 0}, "mean_difference": 0.4, "mean_absolute_difference_as_percent_of_the_mean_size": 23.9, "mean_absolute_difference_in_changes_between_members_as_percent_of_their_mean_size": 27.2}}}, {"quantity": "the best-oriented polar phase's energy over that of the polar phase in the film's named orientation, in meV per formula unit", "methods_and_checks": ["DFT, from structures that the learned potential PET-MAD proposed. Each semilocal functional has its own relaxations, and any other method is a single point on those of r²SCAN+rVV10. A film is a bulk cell, strained from its own composition's stress-free polar phase. This phase takes its lowest orientation on that plane in r²SCAN+rVV10, while the polar one that it's set against isn't turned. The other methods mostly keep that orientation, which needn't be their lowest. The nearest checks against measurements follow, for r²SCAN+rVV10. The tetragonal phase's energy over the monoclinic's at 0 K, against the heats of that change in hot HfO2 and ZrO2: 28% too high on 2 values (mark 30%); the change is 98% off. This missed our marks. Whether the dopants with which one lab found a high remanent polarisation (Y, La, Sr, Ba, Nd, Sm and Er) favour polar over monoclinic HfO2, at 6.25%, more than those with a low one (Al, Ga, In, Mg, Co and Ni): 42 of 42 pairs go the right way. This met our marks. The order within either group wasn't tested. Which way HfO2's phases move with more Y, Sr, Ba, Mg or Ce, against experiment: 5 of 6 go the right way. This met our marks. The wrong one is Mg's."], "members": [{"member": "Hf0.5Zr0.5O2", "r²SCAN+rVV10": -24.7, "r²SCAN": -23.4, "PBEsol": -23.5, "LDA": -25.1, "HSE06": -28.3}, {"member": "HfO2", "r²SCAN+rVV10": -25.0, "r²SCAN": -23.8, "PBEsol": -23.8, "LDA": -25.2, "HSE06": -34.7}, {"member": "ZrO2", "r²SCAN+rVV10": -24.6, "r²SCAN": -23.4, "PBEsol": -23.6, "LDA": -25.3, "HSE06": -22.2}], "agreement": {"margin": 2.0, "all methods": {"on_each_member's_sign": {"agree": 3, "disagree": 0}, "on_each_pair's_order": {"agree": 0, "disagree": 0, "too_close_to_tell": 3}}, "r²SCAN against r²SCAN+rVV10": {"on_each_member's_sign": {"agree": 3, "disagree": 0}, "on_each_pair's_order": {"agree": 0, "disagree": 0, "too_close_to_tell": 3}, "mean_difference": 1.23, "mean_absolute_difference_as_percent_of_the_mean_size": 5.0, "mean_absolute_difference_in_changes_between_members_as_percent_of_their_mean_size": null}, "PBEsol against r²SCAN+rVV10": {"on_each_member's_sign": {"agree": 3, "disagree": 0}, "on_each_pair's_order": {"agree": 0, "disagree": 0, "too_close_to_tell": 3}, "mean_difference": 1.13, "mean_absolute_difference_as_percent_of_the_mean_size": 4.6, "mean_absolute_difference_in_changes_between_members_as_percent_of_their_mean_size": null}, "LDA against r²SCAN+rVV10": {"on_each_member's_sign": {"agree": 3, "disagree": 0}, "on_each_pair's_order": {"agree": 0, "disagree": 0, "too_close_to_tell": 3}, "mean_difference": -0.433, "mean_absolute_difference_as_percent_of_the_mean_size": 1.7, "mean_absolute_difference_in_changes_between_members_as_percent_of_their_mean_size": null}, "HSE06 against r²SCAN+rVV10": {"on_each_member's_sign": {"agree": 3, "disagree": 0}, "on_each_pair's_order": {"agree": 0, "disagree": 0, "too_close_to_tell": 3}, "mean_difference": -3.63, "mean_absolute_difference_as_percent_of_the_mean_size": 21.1, "mean_absolute_difference_in_changes_between_members_as_percent_of_their_mean_size": null}}}, {"quantity": "the polar phase's gap, in eV", "methods_and_checks": ["DFT, from structures that the learned potential PET-MAD proposed. Each semilocal functional has its own relaxations, and any other method is a single point on those of r²SCAN+rVV10. A film is a bulk cell, strained from its own composition's stress-free polar phase. The gap counts a defect's level. The nearest checks against measurements follow. The HSE06 gap, against a film of Hf0.5Zr0.5O2: 6% too high on 1 value (mark 10%). This met our marks."], "members": [{"member": "Hf0.5Zr0.5O2", "r²SCAN+rVV10": 3.78, "r²SCAN": 3.87, "PBEsol": 3.38, "LDA": 3.35, "HSE06": 4.9}, {"member": "HfO2", "r²SCAN+rVV10": 3.78, "r²SCAN": 3.87, "PBEsol": 3.38, "LDA": 3.33, "HSE06": 4.9}, {"member": "ZrO2", "r²SCAN+rVV10": 3.73, "r²SCAN": 3.8, "PBEsol": 3.33, "LDA": 3.33, "HSE06": 4.84}], "agreement": {"margin": 0.03, "all methods": {"on_each_member's_sign": {"agree": 3, "disagree": 0}, "on_each_pair's_order": {"agree": 0, "disagree": 0, "too_close_to_tell": 3}}, "r²SCAN against r²SCAN+rVV10": {"on_each_member's_sign": {"agree": 3, "disagree": 0}, "on_each_pair's_order": {"agree": 2, "disagree": 0, "too_close_to_tell": 1}, "mean_difference": 0.0833, "mean_absolute_difference_as_percent_of_the_mean_size": 2.2, "mean_absolute_difference_in_changes_between_members_as_percent_of_their_mean_size": 40.0}, "PBEsol against r²SCAN+rVV10": {"on_each_member's_sign": {"agree": 3, "disagree": 0}, "on_each_pair's_order": {"agree": 2, "disagree": 0, "too_close_to_tell": 1}, "mean_difference": -0.4, "mean_absolute_difference_as_percent_of_the_mean_size": 10.6, "mean_absolute_difference_in_changes_between_members_as_percent_of_their_mean_size": 0.0}, "LDA against r²SCAN+rVV10": {"on_each_member's_sign": {"agree": 3, "disagree": 0}, "on_each_pair's_order": {"agree": 0, "disagree": 0, "too_close_to_tell": 3}, "mean_difference": -0.427, "mean_absolute_difference_as_percent_of_the_mean_size": 11.3, "mean_absolute_difference_in_changes_between_members_as_percent_of_their_mean_size": 100.0}, "HSE06 against r²SCAN+rVV10": {"on_each_member's_sign": {"agree": 3, "disagree": 0}, "on_each_pair's_order": {"agree": 2, "disagree": 0, "too_close_to_tell": 1}, "mean_difference": 1.12, "mean_absolute_difference_as_percent_of_the_mean_size": 29.7, "mean_absolute_difference_in_changes_between_members_as_percent_of_their_mean_size": 20.0}}}, {"quantity": "the barrier to uniform reversal by the tetragonal structure, in meV per formula unit", "methods_and_checks": ["DFT, from structures that the learned potential PET-MAD proposed. Each semilocal functional has its own relaxations, and any other method is a single point on those of r²SCAN+rVV10. A film is a bulk cell, strained from its own composition's stress-free polar phase. A barrier is its top over the starting state, so it leaves out the larger climb from any lower structure on the way. Barriers have no measured values. The nearest checks against measurements follow, for r²SCAN+rVV10. The steepest slope of a uniform reversal's energy against its polarisation, on the route where it's least, against the coercive fields along c of (111) HfO2 films with Ce, Y or Zr: 7.7 times as large on 5 values (mark 50%). This missed our marks. Films switch by nuclei and moving walls."], "members": [{"member": "Hf0.5Zr0.5O2", "r²SCAN+rVV10": 44.7, "r²SCAN": 45.2, "PBEsol": 41.2, "LDA": 35.7, "HSE06": 41.7}, {"member": "HfO2", "r²SCAN+rVV10": 63.2, "r²SCAN": 63.3, "PBEsol": 57.6, "LDA": 54.7, "HSE06": 56.4}, {"member": "ZrO2", "r²SCAN+rVV10": 31.5, "r²SCAN": 31.8, "PBEsol": 29.5, "LDA": 23.4, "HSE06": 30.1}], "agreement": {"margin": 2.0, "all methods": {"on_each_member's_sign": {"agree": 3, "disagree": 0}, "on_each_pair's_order": {"agree": 3, "disagree": 0}}, "r²SCAN against r²SCAN+rVV10": {"on_each_member's_sign": {"agree": 3, "disagree": 0}, "on_each_pair's_order": {"agree": 3, "disagree": 0}, "mean_difference": 0.3, "mean_absolute_difference_as_percent_of_the_mean_size": 0.6, "mean_absolute_difference_in_changes_between_members_as_percent_of_their_mean_size": 1.3}, "PBEsol against r²SCAN+rVV10": {"on_each_member's_sign": {"agree": 3, "disagree": 0}, "on_each_pair's_order": {"agree": 3, "disagree": 0}, "mean_difference": -3.7, "mean_absolute_difference_as_percent_of_the_mean_size": 8.0, "mean_absolute_difference_in_changes_between_members_as_percent_of_their_mean_size": 11.4}, "LDA against r²SCAN+rVV10": {"on_each_member's_sign": {"agree": 3, "disagree": 0}, "on_each_pair's_order": {"agree": 3, "disagree": 0}, "mean_difference": -8.53, "mean_absolute_difference_as_percent_of_the_mean_size": 18.4, "mean_absolute_difference_in_changes_between_members_as_percent_of_their_mean_size": 2.8}, "HSE06 against r²SCAN+rVV10": {"on_each_member's_sign": {"agree": 3, "disagree": 0}, "on_each_pair's_order": {"agree": 3, "disagree": 0}, "mean_difference": -3.73, "mean_absolute_difference_as_percent_of_the_mean_size": 8.0, "mean_absolute_difference_in_changes_between_members_as_percent_of_their_mean_size": 17.0}}}, {"quantity": "the barrier to uniform reversal across the cation planes, in meV per formula unit", "methods_and_checks": ["DFT, from structures that the learned potential PET-MAD proposed. Each semilocal functional has its own relaxations, and any other method is a single point on those of r²SCAN+rVV10. A film is a bulk cell, strained from its own composition's stress-free polar phase. A barrier is its top over the starting state, so it leaves out the larger climb from any lower structure on the way. Barriers have no measured values. The nearest checks against measurements follow, for r²SCAN+rVV10. The steepest slope of a uniform reversal's energy against its polarisation, on the route where it's least, against the coercive fields along c of (111) HfO2 films with Ce, Y or Zr: 7.7 times as large on 5 values (mark 50%). This missed our marks. Films switch by nuclei and moving walls."], "members": [{"member": "Hf0.5Zr0.5O2", "r²SCAN+rVV10": 133.4, "r²SCAN": 144.1, "PBEsol": 133.0, "LDA": 131.7, "HSE06": 157.4}, {"member": "HfO2", "r²SCAN+rVV10": 145.0, "r²SCAN": 156.1, "PBEsol": 143.0, "LDA": 141.0, "HSE06": 163.8}, {"member": "ZrO2", "r²SCAN+rVV10": 120.7, "r²SCAN": 131.3, "PBEsol": 121.6, "LDA": 121.4, "HSE06": 149.2}], "agreement": {"margin": 2.0, "all methods": {"on_each_member's_sign": {"agree": 3, "disagree": 0}, "on_each_pair's_order": {"agree": 3, "disagree": 0}}, "r²SCAN against r²SCAN+rVV10": {"on_each_member's_sign": {"agree": 3, "disagree": 0}, "on_each_pair's_order": {"agree": 3, "disagree": 0}, "mean_difference": 10.8, "mean_absolute_difference_as_percent_of_the_mean_size": 8.1, "mean_absolute_difference_in_changes_between_members_as_percent_of_their_mean_size": 2.1}, "PBEsol against r²SCAN+rVV10": {"on_each_member's_sign": {"agree": 3, "disagree": 0}, "on_each_pair's_order": {"agree": 3, "disagree": 0}, "mean_difference": -0.5, "mean_absolute_difference_as_percent_of_the_mean_size": 0.8, "mean_absolute_difference_in_changes_between_members_as_percent_of_their_mean_size": 11.9}, "LDA against r²SCAN+rVV10": {"on_each_member's_sign": {"agree": 3, "disagree": 0}, "on_each_pair's_order": {"agree": 3, "disagree": 0}, "mean_difference": -1.67, "mean_absolute_difference_as_percent_of_the_mean_size": 1.6, "mean_absolute_difference_in_changes_between_members_as_percent_of_their_mean_size": 19.3}, "HSE06 against r²SCAN+rVV10": {"on_each_member's_sign": {"agree": 3, "disagree": 0}, "on_each_pair's_order": {"agree": 3, "disagree": 0}, "mean_difference": 23.8, "mean_absolute_difference_as_percent_of_the_mean_size": 17.9, "mean_absolute_difference_in_changes_between_members_as_percent_of_their_mean_size": 39.9}}}, {"quantity": "the barrier on the lowest free path found, in meV per formula unit", "methods_and_checks": ["DFT, from structures that the learned potential PET-MAD proposed. Each semilocal functional has its own relaxations, and any other method is a single point on those of r²SCAN+rVV10. A film is a bulk cell, strained from its own composition's stress-free polar phase. A barrier is its top over the starting state, so it leaves out the larger climb from any lower structure on the way. On a free path the rows of atoms needn't reverse in step, so its barrier depends on the cell's size. The main method is r²SCAN+rVV10. The other methods have only the saddle that is highest in the main one. Barriers have no measured values. The nearest checks against measurements follow, for r²SCAN+rVV10. The steepest slope of a uniform reversal's energy against its polarisation, on the route where it's least, against the coercive fields along c of (111) HfO2 films with Ce, Y or Zr: 7.7 times as large on 5 values (mark 50%). This missed our marks. Films switch by nuclei and moving walls."], "members": [{"member": "Hf0.5Zr0.5O2", "note": "Its own record lists a doubt. In PET-MAD the free path passes through a structure 31 meV per formula unit below both polar states. The barrier that is given counts from the start, and the climb out of that structure is larger.", "r²SCAN+rVV10": 29.2, "r²SCAN": 28.5, "PBEsol": 27.3, "LDA": 30.9, "HSE06": 31.1}, {"member": "HfO2", "note": "Its own record lists a doubt. In PET-MAD the free path passes through a structure 38 meV per formula unit below both polar states. The barrier that is given counts from the start, and the climb out of that structure is larger.", "r²SCAN+rVV10": 30.0, "r²SCAN": 29.2, "PBEsol": 27.8, "LDA": 31.1, "HSE06": 31.1}, {"member": "ZrO2", "r²SCAN+rVV10": 25.0, "r²SCAN": 26.0, "PBEsol": 23.2, "LDA": 16.8, "HSE06": 24.6}], "agreement": {"margin": 2.0, "all methods": {"on_each_member's_sign": {"agree": 3, "disagree": 0}, "on_each_pair's_order": {"agree": 2, "disagree": 0, "too_close_to_tell": 1}}, "r²SCAN against r²SCAN+rVV10": {"on_each_member's_sign": {"agree": 3, "disagree": 0}, "on_each_pair's_order": {"agree": 2, "disagree": 0, "too_close_to_tell": 1}, "mean_difference": -0.167, "mean_absolute_difference_as_percent_of_the_mean_size": 3.0, "mean_absolute_difference_in_changes_between_members_as_percent_of_their_mean_size": 36.0}, "PBEsol against r²SCAN+rVV10": {"on_each_member's_sign": {"agree": 3, "disagree": 0}, "on_each_pair's_order": {"agree": 2, "disagree": 0, "too_close_to_tell": 1}, "mean_difference": -1.97, "mean_absolute_difference_as_percent_of_the_mean_size": 7.0, "mean_absolute_difference_in_changes_between_members_as_percent_of_their_mean_size": 8.0}, "LDA against r²SCAN+rVV10": {"on_each_member's_sign": {"agree": 3, "disagree": 0}, "on_each_pair's_order": {"agree": 2, "disagree": 0, "too_close_to_tell": 1}, "mean_difference": -1.8, "mean_absolute_difference_as_percent_of_the_mean_size": 13.1, "mean_absolute_difference_in_changes_between_members_as_percent_of_their_mean_size": 198.0}, "HSE06 against r²SCAN+rVV10": {"on_each_member's_sign": {"agree": 3, "disagree": 0}, "on_each_pair's_order": {"agree": 2, "disagree": 0, "too_close_to_tell": 1}, "mean_difference": 0.867, "mean_absolute_difference_as_percent_of_the_mean_size": 4.0, "mean_absolute_difference_in_changes_between_members_as_percent_of_their_mean_size": 46.0}}}, {"quantity": "the polarisation that reverses by the tetragonal structure, in μC/cm²", "methods_and_checks": ["DFT, from structures that the learned potential PET-MAD proposed. Each semilocal functional has its own relaxations, and any other method is a single point on those of r²SCAN+rVV10. A film is a bulk cell, strained from its own composition's stress-free polar phase. The nearest checks against measurements follow, for r²SCAN+rVV10. The polarisation by the tetragonal route, against spontaneous ones inferred from Y-doped HfO2 films: 12% off on 3 values (mark 20%). This met our marks. That polarisation, against √3 times the remanent one of (111) HfO2 films with Ce, Y or Zr: 2.1 times as large on 5 values (mark 20%); the changes are 46% off; 2 of 2 go the right way. This missed our marks. A remanent value counts only the part of a film that is polar and switches."], "members": [{"member": "Hf0.5Zr0.5O2", "r²SCAN+rVV10": 54.4, "r²SCAN": 53.2, "PBEsol": 54.8, "LDA": 55.7}, {"member": "HfO2", "r²SCAN+rVV10": 54.8, "r²SCAN": 53.4, "PBEsol": 55.0, "LDA": 56.6}, {"member": "ZrO2", "r²SCAN+rVV10": 54.0, "r²SCAN": 52.7, "PBEsol": 54.4, "LDA": 54.4}], "agreement": {"margin": 0.3, "all methods": {"on_each_member's_sign": {"agree": 3, "disagree": 0}, "on_each_pair's_order": {"agree": 2, "disagree": 0, "too_close_to_tell": 1}}, "r²SCAN against r²SCAN+rVV10": {"on_each_member's_sign": {"agree": 3, "disagree": 0}, "on_each_pair's_order": {"agree": 2, "disagree": 0, "too_close_to_tell": 1}, "mean_difference": -1.3, "mean_absolute_difference_as_percent_of_the_mean_size": 2.4, "mean_absolute_difference_in_changes_between_members_as_percent_of_their_mean_size": 25.0}, "PBEsol against r²SCAN+rVV10": {"on_each_member's_sign": {"agree": 3, "disagree": 0}, "on_each_pair's_order": {"agree": 2, "disagree": 0, "too_close_to_tell": 1}, "mean_difference": 0.333, "mean_absolute_difference_as_percent_of_the_mean_size": 0.6, "mean_absolute_difference_in_changes_between_members_as_percent_of_their_mean_size": 25.0}, "LDA against r²SCAN+rVV10": {"on_each_member's_sign": {"agree": 3, "disagree": 0}, "on_each_pair's_order": {"agree": 3, "disagree": 0}, "mean_difference": 1.17, "mean_absolute_difference_as_percent_of_the_mean_size": 2.1, "mean_absolute_difference_in_changes_between_members_as_percent_of_their_mean_size": 175.0}}}, {"quantity": "the polarisation that reverses across the cation planes, in μC/cm²", "methods_and_checks": ["DFT, from structures that the learned potential PET-MAD proposed. Each semilocal functional has its own relaxations, and any other method is a single point on those of r²SCAN+rVV10. A film is a bulk cell, strained from its own composition's stress-free polar phase. The nearest checks against measurements follow, for r²SCAN+rVV10. The polarisation by the tetragonal route, against spontaneous ones inferred from Y-doped HfO2 films: 12% off on 3 values (mark 20%). This met our marks. That polarisation, against √3 times the remanent one of (111) HfO2 films with Ce, Y or Zr: 2.1 times as large on 5 values (mark 20%); the changes are 46% off; 2 of 2 go the right way. This missed our marks. A remanent value counts only the part of a film that is polar and switches."], "members": [{"member": "Hf0.5Zr0.5O2", "r²SCAN+rVV10": 65.7, "r²SCAN": 66.5, "PBEsol": 65.9, "LDA": 66.9}, {"member": "HfO2", "r²SCAN+rVV10": 66.6, "r²SCAN": 67.4, "PBEsol": 66.6, "LDA": 67.2}, {"member": "ZrO2", "r²SCAN+rVV10": 65.5, "r²SCAN": 66.2, "PBEsol": 65.8, "LDA": 67.5}], "agreement": {"margin": 0.3, "all methods": {"on_each_member's_sign": {"agree": 3, "disagree": 0}, "on_each_pair's_order": {"agree": 0, "disagree": 0, "too_close_to_tell": 3}}, "r²SCAN against r²SCAN+rVV10": {"on_each_member's_sign": {"agree": 3, "disagree": 0}, "on_each_pair's_order": {"agree": 2, "disagree": 0, "too_close_to_tell": 1}, "mean_difference": 0.767, "mean_absolute_difference_as_percent_of_the_mean_size": 1.2, "mean_absolute_difference_in_changes_between_members_as_percent_of_their_mean_size": 9.1}, "PBEsol against r²SCAN+rVV10": {"on_each_member's_sign": {"agree": 3, "disagree": 0}, "on_each_pair's_order": {"agree": 2, "disagree": 0, "too_close_to_tell": 1}, "mean_difference": 0.167, "mean_absolute_difference_as_percent_of_the_mean_size": 0.3, "mean_absolute_difference_in_changes_between_members_as_percent_of_their_mean_size": 27.3}, "LDA against r²SCAN+rVV10": {"on_each_member's_sign": {"agree": 3, "disagree": 0}, "on_each_pair's_order": {"agree": 0, "disagree": 0, "too_close_to_tell": 3}, "mean_difference": 1.27, "mean_absolute_difference_as_percent_of_the_mean_size": 1.9, "mean_absolute_difference_in_changes_between_members_as_percent_of_their_mean_size": 127.3}}}]}